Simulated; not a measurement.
{"formula": "BaBi2Se4", "space_group": "Cmcm", "property": "point defect", "of": {"defect": "Bi vacancy"}, "method": {"name": "r²SCAN+rVV10 supercell at one k-point, searched from several starting structures in PBEsol, corrected for its size, and set against HSE06's band edges", "program": "VASP 6.6.1, with our DFT code for the band edges and the permittivity, and pydefect 0.10.1 for the correction"}, "notes": ["The remaining notes are on the crystal's structure and ground state.", "The ground state's two gaps alone don't show whether spin–orbit coupling has inverted the bands.", "Without spin–orbit coupling, the gap in r²SCAN+rVV10 of a compound of Pb, Bi or Po can be far wider than the real one, as it is in PbTe and Bi₂Te₃.", "With spin–orbit coupling a gap in r²SCAN+rVV10 is usually too narrow, unless the bands are inverted, so it needn't be nearer the real one than the gap without."], "caution": "Some of these results are doubtful; see the notes after them.", "values": {"stable_charges": null, "transition_levels": null, "formation_energy_with_fermi_level_at_valence_band_top_eV": null, "formation_energy_with_fermi_level_in_mid_gap_eV": null}, "structure": {"cell": {"a": 4.261, "b": 13.914, "c": 14.407}, "sites": [["Ba", "4c", 0, 0.1114, 0.25], ["Bi", "8f", 0, 0.3655, 0.0689], ["Se", "4a", 0, 0, 0], ["Se", "4c", 0, 0.4427, 0.25], ["Se", "8f", 0, 0.2687, 0.6146]], "relaxed_in": "r²SCAN+rVV10", "starting_structure": "a calculated one from the Alexandria database"}, "ground_state": {"method": "r²SCAN+rVV10", "program": "our DFT code", "energy_above_hull_meV_per_atom": 39, "magnetic_order": "none"}, "notes_on_the_results": {"notes": ["By its imaginary polar vibration the perfect crystal would distort at 0 K, and these numbers are for the undistorted form.", "Charges from +3 to −3 were calculated, in a supercell of 70 atoms whose images lie 12.7 Å apart. There, at one mean-value k-point, away from Γ, VASP relaxed 41 defect structures with PBEsol, and then, with r²SCAN+rVV10, the best at each charge that the defect held. A relaxation stops, often at its first step in the second functional, once it is predicted to gain under 4 meV more in the first or 8 meV in the second, and that gain is counted. One that runs out of steps may have up to 50 meV left. The size correction (after Kumagai and Oba) uses a static permittivity taken as 38 to over 200 by axis. In our DFT code's perturbation theory with r²SCAN a polar vibration is imaginary, at 21i cm⁻¹, so the crystal has no static permittivity of its own, and that vibration is taken as real and very soft.", "The band edges are HSE06's, by our DFT code, 1.1 eV apart. Aligned by the mean electrostatic potential, HSE06's valence-band top lies 0.17 eV below r²SCAN+rVV10's, and its conduction-band bottom 0.06 eV above r²SCAN+rVV10's, whose gap is 0.87 eV with the supercell's settings. These values leave out spin–orbit coupling, which narrows the ground state's gap by 0.65 eV. Unless it is said below, a deep level stays put while those edges move, so its depth changes by that edge's shift.", "The defect's levels aren't settled, since the perfect crystal itself gains by the distortion that the defect sets off.", "What follows is what came out all the same, and none of it is settled. Started from the distortion around one of the defect's states, the perfect supercell falls by 0.12 eV in PBEsol, and each state's energy may hold a gain of that kind. As the Fermi level rises through the gap, the defect's charge goes from +3 to +1, then −3. (+3/+1) lies 0.22 eV above the valence-band top and 0.88 eV below the conduction-band bottom. It takes more than one electron at once (negative U), and there the charge +2 lies 0.15 eV higher. (+1/−3) lies 0.57 eV above the valence-band top and 0.53 eV below the conduction-band bottom. It takes more than one electron at once (negative U), and there the charge 0 lies 0.39 eV higher with its electron self-trapped (and its self-interaction taken out), −1 lies 0.25 eV higher and −2 lies 0.47 eV higher.", "At a charge of −3, its 6 nearest Se (at first 2.82 to 3.01 Å away) move by up to 0.3 Å outwards and 0.3 Å inwards. At a charge of +1, one Se atom nearby moves 2.7 Å, into the empty site, and then has 2 Se at 2.40 Å. At a charge of +3, one Se atom nearby moves 3.5 Å, into the empty site, and then has 3 Se at 2.36 to 2.43 Å.", "At a charge of −1 it can rearrange, but the best such structure that was found misses being stable by 0.25 eV where it comes nearest: one Se atom nearby moves 1.2 Å, and then has 1 Se at 2.40 Å.", "Formation energy, not settled: 1.65 eV with the Fermi level in mid-gap (0.64 eV at the valence-band top and 0.07 eV at the conduction-band bottom), under the conditions of growth that favour the defect most, with a chemical potential, counted from the element at 0 K, of −0.97 eV for Bi, in equilibrium with solid Bi₂Se₃ from the Materials Project, solid Ba₄Bi₆Se₁₃ (structure by analogy) and solid BaBiSe₃ from Alexandria. Under the conditions that favour it least, it costs 0.97 eV more. These energies put the crystal 29 meV per atom above its competing phases of other formulas, which is within the functional's error, so it is taken as level with them, which narrows the chemical potentials' range or fixes them.", "At a charge of +3 the defect can capture an electron from the conduction-band bottom, which frees 0.73 eV. Its luminescence isn't settled, since its levels aren't, so these numbers are only for information. The atoms then move, by 8.3 amu^½ Å in mass-weighted distance, and give 0.84 eV to phonons, which is more than that, so it gives off no light. Of that relaxation, 0.16 eV is the correction for the cell's size, mostly for the ions' polarisation beyond it. The motion and its forces are only those within the cell. By the forces that set off that motion, the phonons' mean energy is 13 meV, and so the Huang–Rhys factor is 62. The two states' parabolas cross 0.00 eV up, which is the classical barrier to capture without light. Any error in HSE06's gap passes into these energies. This capture is at the level (+3/+2), 0.38 eV above the valence-band top and 0.73 eV below the conduction-band bottom. That isn't among the levels above, since the state at a charge of +2 misses being stable by 0.15 eV where it comes nearest. In that state, with one unpaired electron and 59% of the atoms' spin on three Se, one Se atom nearby moves 3.0 Å, into the empty site, and then has 2 Se at 2.34 to 2.37 Å.", "At a charge of −1 or above, the vacancy's holes can bond the anions around it in many ways. So further starting structures brought those anions together, or moved one towards the empty site. The most promising new structures, if any, were also relaxed in r²SCAN+rVV10, and count where it finds them clearly lower. A still lower one isn't ruled out. That near the valence-band top, and at so high a charge, (+3/+1) may not lie in the gap at all, given the error of the correction for the cell's size.", "At a charge of +3 it has in effect become Se on Bi's site beside a vacancy of Se. No barrier to that change was calculated, so a plain vacancy may persist, with other levels. Only the nearest neighbours are listed, so longer bonds may be left out.", "The remaining notes are on the crystal's structure and ground state.", "The crystal lies 39 meV per atom above another structure of this formula, one built by analogy with a form of BaBi₂S₄, in space group P-6."], "on_the_method": {"known_error": "This sort of defect wasn't checked systematically, but donors' levels deeper than 0.1 eV were 0.4 eV from measured ones on average, and anion vacancies' 0.6 eV; formation energies were 0.5 eV off for Schottky and Frenkel pairs, nearly all in halides, and a like calculation of neutral oxygen vacancies was 0.8 eV off."}}, "run_times": {"this_property": ["Our DFT code, r²SCAN single point, 2 runs (14 atoms): 14 s (96 k-points) and 28 s (24 k-points) on 4 vCPUs (AMD EPYC).", "Our DFT code, r²SCAN single point with band energies, 2 runs (14 atoms, 80 k-points): 25 s (bands at 11 k-points) and 83 s (bands at 84 k-points) on 4 vCPUs (Intel Xeon).", "Our DFT code, HSE06 single point with band energies (14 atoms, 40 k-points, bands at 2 k-points): 2.4 min on 32 vCPUs (Intel Xeon).", "Our DFT code, r²SCAN single point with band energies (14 atoms, 54 k-points, bands at 4 k-points): 28 s on 4 vCPUs (Intel Xeon).", "Our DFT code, r²SCAN DFPT Γ-point phonons, permittivity and Born charges with their ground state (14 atoms, 80 k-points, 540-point k-mesh for the density and further k-points of its own for the field's response): 3.7 min on 16 vCPUs (AMD EPYC).", "Our DFT code, r²SCAN DFPT Γ-point phonons with their ground state (14 atoms, 240 k-points): 9.4 min on 16 vCPUs (Intel Xeon).", "pydefect, finite-size charge corrections, 57 runs: 2 to 4 s each on 4 vCPUs, summing to 2.4 min.", "Its runs, timed or not, include those on the perfect crystal, and any on an element, but not those behind its hull of competing phases."]}}